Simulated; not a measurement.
{"formula": "Ba3Ga3TaSi2O14", "space_group": "P321", "property": "surface energy and band edges", "of": {"face": "(1 0 -1 1)", "terminations": ["BaO, with O at 0.14 Å beneath it as cut", "O, with Ga at 0.43 Å beneath it as cut"]}, "method": {"name": "r²SCAN on a slab", "program": "dft"}, "notes": ["The cut breaks 11.7 Ba–O (2.69 to 3.02 Å), 2.6 Ga–O (1.82 Å), 1.3 Si–O (1.65 Å) and 1.3 Ta–O (1.99 Å) bonds per nm², for the two new faces together.", "The slab's two sides differ, so its energy and stress are their means, and any pair of numbers is in the order of the terminations.", "The slab is bare and stoichiometric. A learned potential (PET-OMat) chose its cut.", "The values leave out spin–orbit coupling.", "The remaining notes are on the crystal's structure and ground state.", "In a wide-gap oxide of Ti, V, Nb, Ta, Mo or W, the gap in r²SCAN is typically 0 to 15% below the measured edge of absorption, by our tests."], "caution": "Some of these results are doubtful; see the notes after them.", "structure": {"cell": {"a": 8.538, "c": 5.195}, "sites": [["Ba", "3e", 0.4311, 0, 0], ["Ga", "3f", 0.7441, 0, 0.5], ["Ta", "1a", 0, 0, 0], ["Si", "2d", "1/3", "2/3", 0.4808], ["O", "2d", "1/3", "2/3", 0.7878], ["O", "6g", 0.1074, 0.2171, 0.7741], ["O", "6g", 0.176, 0.7014, 0.3553]], "relaxed_in": "r²SCAN", "starting_structure": "a measured one from the Crystallography Open Database", "slab": {"atoms": 115, "thickness_A": 21.3, "surface_cell": {"a": 8.54, "b": 9.99, "gamma": 64.7}}}, "values": {"mean_surface_energy_J_per_m2": null, "ionisation_energy_eV": null, "electron_affinity_eV": null}, "ground_state": {"method": "r²SCAN", "program": "dft", "energy_above_hull_meV_per_atom": 0, "magnetic_order": "none"}, "notes_on_the_results": {"notes": ["As cut, the slab has an electric field inside, from a polar cut or from charge that passes between its sides, and it wasn't relaxed. Another termination of this face needn't have one. Such a field tilts a slab's levels, and makes its energy depend on its thickness. So its figures are unreliable, and none is given as a value."], "on_the_method": {"known_error": "None applies, since it gives no value."}}, "run_times": {"this_property": ["The learned potential PET-OMat, first guess at the structure, which DFT may not use (23 atoms): 14 s on 4 vCPUs (AMD EPYC).", "The learned potential PET-OMat, screening and relaxations of candidate slabs, 4 runs (at most 128 atoms): from 1.9 min (1 face) to 11 min (12 faces) on 16 vCPUs, summing to 18 min.", "r²SCAN relaxation in a fixed cell, 5 runs (cell with vacuum): from 29 s (46 atoms, 8 k-points, 7 steps) to 5.5 min (115 atoms, 21 k-points, 8 steps) on 16 vCPUs (AMD EPYC), summing to 9.6 min.", "r²SCAN single point, 16 runs: from 19 s (46 atoms, 12 k-points, cell with vacuum) to 9.5 min (138 atoms, 36 k-points, cell with vacuum) on 16 vCPUs (AMD EPYC), summing to 52 min.", "r²SCAN single point, 4 runs (23 atoms): from 18 s (48 k-points) to 55 s (72 k-points) on 4 vCPUs (AMD EPYC), summing to 2.4 min.", "r²SCAN single point with band energies (69 atoms, 12 k-points, bands at 22 k-points, cell with vacuum): 2.2 min on 16 vCPUs (Intel Xeon).", "r²SCAN single point with band energies, 2 runs (23 atoms, bands at 1 k-point): 13 s (18 k-points) and 13 s (36 k-points) on 4 vCPUs (AMD EPYC).", "HSE06 single point with band energies (23 atoms, 18 k-points, bands at 3 k-points): 36 s on 16 vCPUs (AMD EPYC).", "HSE06 single point (69 atoms, 8 k-points, cell with vacuum): 5.1 min on 16 vCPUs (AMD EPYC).", "Together these used 24 vCPU-hours.", "These runs were for 5 cuts of its faces together."]}}